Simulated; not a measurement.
{"formula": "LiInRh4O8", "space_group": "F-43m", "property": "electronic permittivity and Born charges", "method": {"name": "HSE06 perturbation theory, with the ions held, on the structure from r²SCAN", "program": "dft", "known_error": "In our tests of HSE06 on 19 crystals without moments, the electronic permittivity was typically 2% from the measured one, and at worst 35% too low."}, "notes": ["The indices and the reflectance, at normal incidence, hold well below the gap and above the vibrations, and the polarisability is by Clausius and Mossotti's relation.", "Tensors have x along a and y in the plane of a and b, and a Born tensor is that of the atom at its site's listed position, with a row for each direction of the field. An element's sites are numbered in the structure's order.", "The structure's stability wasn't tested in HSE06.", "The remaining notes are on the crystal's structure and ground state.", "The gap of an oxide of Zn, Cd, In or tetravalent Sn in r²SCAN is often half the real one."], "caution": "Some of these results are doubtful; see the notes after them.", "structure": {"cell": {"a": 8.648}, "sites": [["Li", "4a", 0, 0, 0], ["In", "4c", 0.25, 0.25, 0.25], ["Rh", "16e", 0.6272, 0.6272, 0.6272], ["O", "16e", 0.3885, 0.3885, 0.3885], ["O", "16e", 0.8615, 0.8615, 0.8615]], "relaxed_in": "r²SCAN", "starting_structure": "a calculated one from the Materials Cloud three-dimensional crystals database, as copied in the data set Massive Atomic Diversity"}, "values": {"electronic_permittivity": 5.54, "refractive_index": 2.35, "principal_refractive_indices": [2.353, 2.353, 2.353], "birefringence": 0.0, "reflectance_below_the_gap": 0.163, "electronic_polarisability_Å3_per_formula_unit": 23.2, "electronic_permittivity_tensor": [[5.54, 0, 0], [0, 5.54, 0], [0, 0, 5.54]], "born_charges_e": [{"site": "Li", "mean": 1.25}, {"site": "In", "mean": 3.29}, {"site": "Rh", "mean": 2.74, "tensor": [[2.74, 0.75, 0.75], [0.75, 2.74, 0.75], [0.75, 0.75, 2.74]]}, {"site": "O1", "mean": -2.1, "tensor": [[-2.1, 0.09, 0.09], [0.09, -2.1, 0.09], [0.09, 0.09, -2.1]]}, {"site": "O2", "mean": -1.77, "tensor": [[-1.77, 0.19, 0.19], [0.19, -1.77, 0.19], [0.19, 0.19, -1.77]]}]}, "ground_state": {"method": "r²SCAN", "program": "dft", "energy_above_hull_meV_per_atom": 5, "magnetic_order": "none"}, "notes_on_the_results": {"notes": ["Where the gap without exact exchange is narrow or closed, as it is here, HSE06's electronic permittivity can be far off."]}, "run_times": {"this_property": ["HSE06 single point (14 atoms, 4×4×4 k-mesh): 22 s on 16 vCPUs (AMD EPYC).", "HSE06 DFPT permittivity and Born charges with their ground state (14 atoms, 4×4×4 k-mesh, further k-points of its own for the field's response): 75 s on 16 vCPUs (AMD EPYC).", "Together these used 26 vCPU-minutes."]}}